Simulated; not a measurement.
{"formula": "Sm2O2Se", "space_group": "P-3m1", "property": "Seebeck coefficient against doping and temperature", "of": {"carriers": "holes"}, "method": {"name": "Boltzmann equation at a constant relaxation time, on HSE06's bands without spin–orbit coupling, as our own script fitted them to its levels and r²SCAN's", "program": "Our DFT code and BoltzTraP2 26.3.1", "known_error": "In our only tests with gaps over 1 eV in r²SCAN, on three oxides and TiCoSb, whose gaps reach 2.2 eV, it fell short of all 14 measured coefficients, typically by a third. Those tests were with spin–orbit coupling."}, "notes": ["BoltzTraP2 interpolated the bands from 222 k-points that symmetry leaves distinct, and misses further points near the edges by about 2 meV.", "Each mass is that of one parabolic band with as many holes and the same conductivity or Seebeck coefficient.", "The values without an axis are for grains of all orientations side by side.", "While one sign of carrier conducts, the coefficient depends on how the relaxation time changes with energy, and not on its length. The second set of values has scattering in proportion to the density of states, which in doped crystals missed measurements by more, nearly always falling short, and sometimes had the wrong sign.", "The highest power factor is sought among the dopings of 10¹⁷ to 10²¹ per cm³ that give the coefficient the carriers' own sign, and leave the Fermi level within 0.5 eV of the gap.", "Doping only moves the Fermi level in the static crystal's bands, which is crude at 10²¹ per cm³. Phonon drag and polarons are left out, and whether the crystal can be so doped or so heated isn't calculated.", "The remaining notes are on the crystal's structure and ground state.", "Sm is calculated as trivalent, with its 4f electrons held in the core, so their moment and levels are left out. Its PAW file is pslibrary's, regenerated with an added f projector that was set by agreement with VASP.", "Sm's empty 4f level may really lie below the conduction band, and narrow the gap.", "The gap in r²SCAN is usually too narrow, unless a real 4f level lies inside it."], "caution": "Some of these results are doubtful; see the notes after them.", "structure": {"cell": {"a": 3.935, "c": 6.943}, "sites": [["Sm", "2d", "1/3", "2/3", 0.2895], ["O", "2d", "1/3", "2/3", 0.6254], ["Se", "1a", 0, 0, 0]], "relaxed_in": "r²SCAN", "starting_structure": "a measured one from the Crystallography Open Database"}, "values": {"net_doping_per_cm3": [1e+18, 1e+19, 1e+20, 1e+21], "seebeck_coefficient_microvolt_per_K": {"300 K": [571, 373, 186, 48], "600 K": [656, 458, 263, 88], "900 K": [700, 502, 305, 119]}, "seebeck_coefficient_with_scattering_by_density_of_states_microvolt_per_K": {"300 K": [518, 322, 141, 39], "600 K": [612, 414, 223, 71], "900 K": [664, 466, 271, 98]}, "seebeck_coefficient_by_axis_microvolt_per_K": {"a": {"300 K": [572, 375, 188, 49], "600 K": [658, 460, 265, 90], "900 K": [702, 504, 307, 120]}, "c": {"300 K": [549, 352, 162, 26], "600 K": [622, 423, 228, 61], "900 K": [665, 467, 270, 94]}}, "conductivity_over_relaxation_time_1e18_per_ohm_m_s": {"300 K": [0.037, 0.37, 3.6, 31], "600 K": [0.034, 0.34, 3.4, 30], "900 K": [0.032, 0.32, 3.2, 28]}, "conductivity_over_relaxation_time_by_axis_1e18_per_ohm_m_s": {"a": {"300 K": [0.051, 0.51, 5.0, 45], "600 K": [0.048, 0.48, 4.8, 43], "900 K": [0.045, 0.45, 4.5, 41]}, "c": {"300 K": [0.0086, 0.086, 0.79, 3.9], "600 K": [0.0064, 0.063, 0.6, 3.6], "900 K": [0.005, 0.05, 0.48, 3.4]}}, "fermi_level_below_the_valence_band_top_eV": {"300 K": [-0.11, -0.05, 0.03, 0.18], "600 K": [-0.27, -0.15, -0.02, 0.18], "900 K": [-0.45, -0.27, -0.09, 0.16]}, "conductivity_mass_in_electron_masses": {"300 K": [0.77, 0.77, 0.78, 0.9], "600 K": [0.82, 0.82, 0.83, 0.94], "900 K": [0.88, 0.88, 0.89, 0.99]}, "seebeck_mass_in_electron_masses": {"300 K": [1.8, 1.8, 1.8, 1.6], "600 K": [1.8, 1.8, 1.8, 1.6], "900 K": [1.7, 1.7, 1.6, 1.5]}, "highest_power_factor_over_relaxation_time_1e10_W_per_m_K2_s": {"300 K": 13, "600 K": 30, "900 K": 45}, "doping_at_that_power_factor_per_cm3": {"300 K": 2e+20, "600 K": 4e+20, "900 K": 5e+20}, "seebeck_coefficient_at_that_power_factor_microvolt_per_K": {"300 K": 137, "600 K": 159, "900 K": 169}, "gap_of_these_bands_eV": 3.12}, "ground_state": {"method": "r²SCAN", "program": "our DFT code", "energy_above_hull_meV_per_atom": 0, "magnetic_order_without_4f_moments": "none"}, "notes_on_the_results": {"notes": ["The bands are r²SCAN's, corrected by a fit to HSE06's own levels at 60 k-points. Near the edges the fit misses a point that is left out of it by about 1 meV, on average.", "The bands have a gap of 3.12 eV, against a gap of 2.50 eV in r²SCAN. The 4f electrons of Sm are held in the core. That leaves out their moments, which would scatter the carriers, and their levels, which may lie in the gap and trap them.", "Within 0.3 eV of their top, the valence bands have maxima at A (one valley, shared by 2 bands). Valleys with a barrier of under 15 meV between them count as one.", "These bands leave out spin–orbit coupling, which our DFT code can't give with the PAW files that we made to hold 4f in the core. It would change the coefficient wherever it splits or moves a band's edge, and may well split the holes', which several bands share. In VASP's r²SCAN, the bands have a gap of 2.34 eV with it, and a gap of 2.49 eV without.", "The remaining notes are on the crystal's structure and ground state.", "Learned potentials relaxed some other structures of this formula and put them higher, and DFT didn't calculate them, so one may still be lower."]}, "run_times": {"this_property": ["Our DFT code, r²SCAN single point with band energies, 4 runs (5 atoms, 144 k-points): from 7 s (bands at 12 k-points) to 10 s (bands at 112 k-points) on 4 vCPUs (AMD EPYC), summing to 35 s.", "Gaussian-process model of a hybrid's correction to the bands, 3 runs: 1 to 2 s each on 4 vCPUs (AMD EPYC), summing to 5 s.", "Our DFT code, HSE06 single point with band energies, 2 runs (5 atoms, 75 k-points, light settings): 79 s (bands at 20 k-points) and 1.8 min (bands at 28 k-points) on 16 vCPUs (AMD EPYC).", "BoltzTraP2, band interpolation and Boltzmann transport (5 atoms, 4 bands, 222 irreducible k-points): 7 s on 4 vCPUs (AMD EPYC).", "BoltzTraP2, band interpolation and search for valleys (5 atoms, 4 bands, 222 irreducible k-points): 5 s on 4 vCPUs (AMD EPYC).", "Together these used 54 vCPU-minutes."]}}